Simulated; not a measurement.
{"formula": "Nb2Te4O13", "space_group": "P-1", "property": "refractive index and optical absorption", "method": {"name": "r²SCAN by independent particles, moved to HSE06's gap, without excitons, local fields, phonons or spin–orbit coupling", "program": "dft", "known_error": "In our tests on 54 crystals with direct gaps over 1.2 eV, it missed the refractive index measured below the gap by 3% on average, while Abbe numbers were about a quarter too high, and absorption near the edge was often only half the measured."}, "notes": ["If p, d or f levels of Te form a band edge, spin–orbit coupling mixes them, which can brighten a weak or forbidden transition, though not one that parity forbids, and can shrink the spread between polarisations.", "The onsets share the error of HSE06's gap. In our tests on 25 oxides of early transition metals to which it gave 2 to 4 eV, HSE06 missed the measured gap, mostly an edge of absorption, by 0.4 eV on average, and was usually too wide.", "Coordinates of k are in the reciprocal axes of the conventional cell.", "The remaining notes are on the crystal's structure and ground state.", "In a wide-gap oxide of Ti, V, Nb, Ta, Mo or W, the gap in r²SCAN is typically 0 to 15% below the measured edge of absorption, by our tests."], "structure": {"cell": {"a": 7.586, "b": 12.783, "c": 12.829, "alpha": 115.98, "beta": 90.2, "gamma": 90.25}, "sites": [["Nb", "2i", 0.1051, 0.2815, 0.4652], ["Nb", "2i", 0.1426, 0.7991, 0.9626], ["Nb", "2i", 0.3577, 0.2076, 0.0486], ["Nb", "2i", 0.3943, 0.7028, 0.5269], ["Te", "2i", 0.0505, 0.2353, 0.7122], ["Te", "2i", 0.1223, 0.4677, 0.2988], ["Te", "2i", 0.1281, 0.9859, 0.7988], ["Te", "2i", 0.2006, 0.5469, 0.0101], ["Te", "2i", 0.2875, 0.9468, 0.4813], ["Te", "2i", 0.3747, 0.5523, 0.724], ["Te", "2i", 0.3786, 0.0504, 0.2412], ["Te", "2i", 0.473, 0.2675, 0.8097], ["O", "2i", 0.0397, 0.5098, 0.1004], ["O", "2i", 0.0579, 0.424, 0.6212], ["O", "2i", 0.0631, 0.9286, 0.1102], ["O", "2i", 0.1056, 0.3826, 0.3856], ["O", "2i", 0.1125, 0.8791, 0.8687], ["O", "2i", 0.1255, 0.8994, 0.3511], ["O", "2i", 0.1258, 0.2454, 0.0712], ["O", "2i", 0.1281, 0.7536, 0.561], ["O", "2i", 0.1345, 0.1909, 0.5587], ["O", "2i", 0.1343, 0.7029, 0.0576], ["O", "2i", 0.1891, 0.1427, 0.3301], ["O", "2i", 0.1903, 0.641, 0.8234], ["O", "2i", 0.1916, 0.1393, 0.7529], ["O", "2i", 0.2911, 0.3409, 0.768], ["O", "2i", 0.3129, 0.5637, 0.3861], ["O", "2i", 0.3203, 0.0641, 0.8979], ["O", "2i", 0.3522, 0.6158, 0.6189], ["O", "2i", 0.3668, 0.1177, 0.136], ["O", "2i", 0.3731, 0.3295, 0.5016], ["O", "2i", 0.3736, 0.5991, 0.1476], ["O", "2i", 0.3811, 0.7946, 0.4333], ["O", "2i", 0.3759, 0.8316, 0.9937], ["O", "2i", 0.396, 0.3086, 0.9623], ["O", "2i", 0.4337, 0.8496, 0.6748], ["O", "2i", 0.4373, 0.3495, 0.1906], ["O", "2i", 0.4456, 0.9986, 0.4022]], "relaxed_in": "r²SCAN", "starting_structure": "a measured one from the Crystallography Open Database"}, "values": {"refractive_index_at_long_wavelengths": 2.16, "electronic_permittivity": 4.67, "refractive_index_at_589_nm": 2.24, "refractive_index_at_589_nm_by_polarisation": {"at 58° from b": 2.13, "at 32° from c": 2.25, "at 16° from a": 2.32}, "birefringence_at_long_wavelengths": 0.173, "birefringence_at_589_nm": 0.193, "abbe_number": 21, "onset_of_direct_absorption_at_1_per_μm_eV": 4.03, "onset_above_band_gap_eV": 0.17, "onset_of_direct_absorption_at_10_per_μm_eV": 4.46, "direct_absorption_at_589_nm_per_μm": 0, "efficiency_of_an_ideal_solar_cell_0.5_μm_thick_by_direct_absorption_percent": 0.0}, "ground_state": {"method": "r²SCAN", "program": "dft", "energy_above_hull_meV_per_atom": 0, "magnetic_order": "none"}, "notes_on_the_results": {"notes": ["Every transition is moved up by 0.82 eV, which makes the least direct gap 3.95 eV, as in HSE06. The band gap in HSE06 is 3.86 eV, and without phonons nothing is absorbed between the two.", "The transition across r²SCAN's least direct gap, at a point near k = (0.06, −0.38, 0.44), is weak: its Kane energy 2|p|²/m is 0.01 eV, as a mean over polarisations. The first transition at that point whose mean Kane energy is 1 eV or more lies 1.21 eV higher.", "Some polarisation reaches 1 per μm at 3.98 eV, and at 4.19 eV all of them do, a spread of 0.21 eV. The first polarisation lies at 30° from c and the last at 54° from b, 79° apart.", "Up to 11 eV, the mean ε₂, smoothed by 0.1 eV, has a peak of 8.0 at 6.1 eV."]}, "run_times": {"this_property": ["HSE06 single point with band energies (76 atoms, 8 k-points, bands at 2 k-points): 2.3 min on 32 vCPUs (Intel Xeon).", "r²SCAN single point with independent-particle optics, 2 runs (76 atoms, 16 k-points): 91 s (1 k-point for the optics, 160 empty bands) and 56 min (274 empty bands, k·p interpolation between the k-points) on 16 vCPUs (AMD EPYC).", "Together these used 17 vCPU-hours."]}}